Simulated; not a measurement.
{"formula": "Y3Ru4Ga4", "space_group": "I-43m", "property": "optical response and colour of a metal", "method": {"name": "r²SCAN", "program": "dft", "known_error": "In our tests on 21 metals, its reflectance near 633 nm missed the measured one by 4 percentage points in the median, but by 19 to 28 in copper, TiN and AuAl₂, and in an earlier test by 38 in VN."}, "notes": ["The spectrum is that of independent particles, without local fields or spin–orbit coupling. The free electrons' damping isn't calculated, but taken as 0.1 eV. The transitions between bands are smeared by 0.1 eV, and their lifetimes, which would smooth peaks and dips, are left out.", "A reflectance is a flat surface's at normal incidence, and the colour is that of its mirror reflection in daylight. They and ε are means over polarisations. The film is free-standing and has that mean ε, and the sunlight is AM1.5G. The sphere is far smaller than the wavelength, and a value for a range is a mean over photon energy. The dip is the lowest clear local minimum from 390 to 750 nm, and its place is only rough.", "The lowest plasmon is taken as the first energy at which ε₁ rises through zero with an ε₂ under 2, or under 5 if that zero is sharp. The strongest peak of energy loss can lie far higher. Over 8 eV ε₁ often grazes zero, so the plasmon can be many eV wide, and another zero could have counted. Its energy hasn't been tested against measurement."], "structure": {"cell": {"a": 7.544}, "sites": [["Y", "6b", 0, 0.5, 0.5], ["Ru", "8c", 0.1263, 0.1263, 0.1263], ["Ga", "8c", 0.3077, 0.3077, 0.3077]], "relaxed_in": "r²SCAN", "starting_structure": "a calculated one from the Alexandria database"}, "values": {"unscreened_plasma_energy_of_free_electrons_eV": 2.37, "lowest_plasmon_eV": 13.3, "interband_onset_eV": null, "reflectance_percent": {"450 nm": 48, "550 nm": 46, "633 nm": 46, "650 nm": 46}, "permittivity_at_633_nm": {"ε1": 1.6, "ε2": 14}, "dip_in_reflectance": {"wavelength_nm": 510, "reflectance_percent": 43}, "interband_ε2": {"0.5 eV": 71, "0.75 eV": 54, "1 eV": 48, "1.25 eV": 35, "1.5 eV": 21, "2 eV": 14, "3 eV": 17, "5 eV": 6.9}, "colour_CIELAB": {"L*": 73, "a*": 3, "b*": -3, "C*": 4}, "sunlight_absorbed_by_an_opaque_piece_percent": 44, "daylight_through_a_10_nm_film_percent": 30, "absorption_of_a_small_sphere_in_water_um2_per_um3": {"400 to 700 nm": 15, "700 to 1350 nm": 5.7}, "mean_interband_ε2_from_800_to_2500_nm": 44}, "ground_state": {"method": "r²SCAN", "program": "dft", "energy_above_hull_meV_per_atom": 73, "magnetic_order": "none"}, "notes_on_the_results": {"notes": ["The mean ε₁ first rises through zero at 0.21 eV, but with an ε₂ of 131 that is too damped to count as a plasmon. The lowest zero that is sharp, or has little loss, is the plasmon at 13.30 eV.", "Up to 8 eV, the mean ε₂ of the transitions between bands has a local peak of 6.7 at 5.7 eV. It is already over 1 at 0.3 eV, the lowest energy that is looked at, so no onset is given. A clear window, in which it stays under 1 just above the plasmon, is looked for only where the plasmon lies under 5 eV.", "Between 0.5 and 5 eV, a small sphere of it in water absorbs with its most prominent peak at 3.60 eV, where its cross-section for each volume is 40 μm² per μm³ and ε is −1.4 + 9.2i. By 5 eV that cross-section has risen further, to 78. The sphere's plasmon needs ε₁ near −3.5 and a small ε₂."]}, "run_times": {"this_property": ["r²SCAN single point with independent-particle optics (11 atoms, 7×7×7 k-mesh, 173 bands, k·p interpolation between the k-points): 68 s on 4 vCPUs (AMD EPYC)."]}}